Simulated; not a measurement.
{"formula": "C14H12F2N4O4", "space_group": "Cc", "property": "refractive index and optical absorption", "method": {"name": "r²SCAN+rVV10 by independent particles, moved to HSE06's gap, without excitons, local fields, phonons or spin–orbit coupling", "program": "dft", "known_error": "In our tests on three crystals of molecules or rare-gas atoms the refractive index was 6 to 9% too high, partly because their relaxed cells are denser than the measured ones."}, "notes": ["Local fields, which are strong in a molecule or a molecular ion, would lower the index most along its bonds, and can halve the birefringence, though they hardly changed a carbonate's.", "The onsets rest on HSE06's gap, which is too narrow in such crystals, and leave out excitons, which lower a real edge and so take back much of that error, or reverse it. In our two tests, that gap lay 0.3 and 0.4 eV above the measured edge of absorption.", "Coordinates of k are in the reciprocal axes of the conventional cell.", "The remaining notes are on the crystal's structure and ground state.", "In a crystal of molecules, the gap in r²SCAN+rVV10 was typically 35 to 45% narrower than by G₀W₀ in our tests."], "values": {"refractive_index_at_long_wavelengths": 1.72, "electronic_permittivity": 2.94, "refractive_index_at_589_nm": 1.76, "refractive_index_at_589_nm_by_polarisation": {"at 6° from c": 1.58, "nearly perpendicular to the bc plane": 1.84, "along b": 1.84}, "birefringence_at_long_wavelengths": 0.237, "birefringence_at_589_nm": 0.264, "abbe_number": 24, "onset_of_direct_absorption_at_1_per_μm_eV": 4.47, "onset_above_band_gap_eV": 0.0, "onset_of_direct_absorption_at_10_per_μm_eV": 4.65, "direct_absorption_at_589_nm_per_μm": 0, "efficiency_of_an_ideal_solar_cell_0.5_μm_thick_by_direct_absorption_percent": 0.0}, "structure": {"cell": {"a": 7.716, "b": 30.606, "c": 6.342, "beta": 110.91}, "sites": [["C", "4a", 0, -0.0001, 0], ["C", "4a", 0.0099, 0.4223, 0.2569], ["C", "4a", 0.0224, 0.3253, 0.2881], ["C", "4a", 0.1903, 0.3537, 0.3531], ["C", "4a", 0.1885, 0.493, 0.3551], ["C", "4a", 0.1914, 0.0639, 0.0866], ["C", "4a", 0.2187, 0.2318, 0.6711], ["C", "4a", 0.2452, 0.2019, 0.8453], ["C", "4a", 0.3043, 0.4385, 0.9083], ["C", "4a", 0.3412, 0.234, 0.5554], ["C", "4a", 0.3955, 0.174, 0.8987], ["C", "4a", 0.4147, 0.3657, 0.9535], ["C", "4a", 0.4903, 0.2056, 0.6177], ["C", "4a", 0.4845, 0.4547, 0.9912], ["H", "4a", 0.1075, 0.0655, 0.5463], ["H", "4a", 0.1011, 0.2538, 0.6256], ["H", "4a", 0.1199, 0.0782, 0.19], ["H", "4a", 0.1374, 0.0772, 0.9163], ["H", "4a", 0.1508, 0.1995, 0.9366], ["H", "4a", 0.2903, 0.4166, 0.4102], ["H", "4a", 0.325, 0.2577, 0.4231], ["H", "4a", 0.3399, 0.0693, 0.1633], ["H", "4a", 0.3509, 0.3336, 0.9231], ["H", "4a", 0.4102, 0.0162, 0.7092], ["H", "4a", 0.4982, 0.3692, 0.132], ["H", "4a", 0.5009, 0.3701, 0.851], ["O", "4a", 0.1708, 0.0169, 0.0796], ["O", "4a", 0.2629, 0.3961, 0.8886], ["O", "4a", 0.3457, 0.3379, 0.4109], ["O", "4a", 0.3571, 0.0936, 0.6607], ["N", "4a", 0.0313, 0.4671, 0.2781], ["N", "4a", 0.1546, 0.4644, 0.8394], ["N", "4a", 0.1705, 0.3983, 0.3515], ["N", "4a", 0.3544, 0.4734, 0.4336], ["F", "4a", 0.1086, 0.2927, 0.0051], ["F", "4a", 0.4233, 0.1452, 0.067]], "relaxed_in": "r²SCAN+rVV10", "starting_structure": "a measured one from the Crystallography Open Database"}, "ground_state": {"method": "r²SCAN+rVV10", "program": "dft", "energy_above_hull_meV_per_atom": 269, "magnetic_order": "none"}, "notes_on_the_results": {"notes": ["Every transition is moved up by 0.86 eV, which makes the least direct gap 4.47 eV, as in HSE06. That is also its band gap.", "The transition across r²SCAN+rVV10's least direct gap, at the zone-boundary point k = (0.5, 0.5, 0), is weak: its Kane energy 2|p|²/m is 0.50 eV, as a mean over polarisations. That is summed over the 2 transitions within about 0.03 eV of the lowest. The first transition at that point whose mean Kane energy is 1 eV or more lies 0.78 eV higher.", "Some polarisation reaches 1 per μm at 4.47 eV, and at 4.57 eV all of them do, a spread of 0.09 eV. The first polarisation lies nearly perpendicular to the bc plane and the last at 7° from c, 86° apart.", "Up to 11 eV, the mean ε₂, smoothed by 0.1 eV, has peaks of 4.3 at 5.9 eV, 4.1 at 6.4 eV, 1.2 at 7.6 eV and 1.1 at 8.9 eV.", "The remaining notes are on the crystal's structure and ground state.", "Its volume ends 7% smaller than in the measured structure from which it began. The calculation leaves out thermal and zero-point expansion."]}, "run_times": {"this_property": ["HSE06 single point with band energies (72 atoms, 9 k-points, bands at 5 k-points): 51 s on 16 vCPUs (Intel Xeon).", "r²SCAN+rVV10 single point with independent-particle optics (72 atoms, 40 k-points, 297 bands, k·p interpolation between the k-points): 2.3 min on 16 vCPUs (Intel Xeon).", "r²SCAN+rVV10 single point with independent-particle optics (72 atoms, 40 k-points, 1 k-point for the optics, 108 empty bands): 1.9 min on 16 vCPUs (Intel Xeon).", "Together these used 80 vCPU-minutes."]}}